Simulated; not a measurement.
{"formula": "CaPd2Zn3", "space_group": "P6/mmm", "property": "orbital make-up of the electronic states", "method": {"name": "r²SCAN, with Löwdin's projections of the states", "program": "our DFT code", "known_error": "In our tests on 61 crystals, our DFT code and VASP agreed within 0.05 eV on a centre and 1 point on a share nine times in ten, but another choice of orbitals often changes a share by 10 to 60% of itself, and typically moves a centre by 0.1 eV, or by 0.3 for an early metal's d and 0.7 for a metal's p."}, "notes": ["Our DFT code projects the states on free atoms' orbitals, made orthogonal by Löwdin's method, and our own script averages over energy, so counts and shares are approximate.", "A shell's centre is the mean energy of the middle 80% of its filled states, over all its element's atoms, and its marks are the means around their 10% and 90% points. Its count includes its share of the bonds, so a formally empty shell has one too.", "In our tests against measurement (in arXiv:1505.05245 and arXiv:2007.11150), r²SCAN put the d states of Zn and Cd 1.6 to 3.2 eV too high.", "Energies are from the Fermi level, and states are counted down to −12 eV, or −17 for Zn 3d. A shell may have gaps between its marks, so its centre is a mean and needn't be a level. Weight in a distant band can pull a mark far out, and the centre too.", "Densities of states are of both spins, and are converged to about 5%, except beside narrow peaks and in dips. Those at the Fermi level are averaged over about 0.1 eV, so beside a steep edge they take in its tail.", "The empty d shell of Ca is projected on for the shares, and not for the counts.", "The d shell of Ca is wide enough to take in part of the neighbours' states, so its weight at the Fermi level can be too high."], "caution": "Some of these results are doubtful; see the notes after them.", "structure": {"cell": {"a": 5.334, "c": 4.207}, "sites": [["Ca", "1a", 0, 0, 0], ["Pd", "2c", "1/3", "2/3", 0], ["Zn", "3g", 0.5, 0, 0.5]], "relaxed_in": "r²SCAN", "starting_structure": "a calculated one from the Open Quantum Materials Database"}, "values": {"filled_shells": {"Pd 4d": {"electrons_per_atom": 9.6, "centre_eV": -3.24, "lower_mark_eV": -4.8, "upper_mark_eV": -2.0}, "Zn 3d": {"electrons_per_atom": 10.0, "centre_eV": -7.56, "lower_mark_eV": -8.0, "upper_mark_eV": -7.1}}, "states_at_the_fermi_level_per_eV_per_atom": 0.39, "mean_states_per_eV_per_atom_in_ranges_from_the_fermi_level": {"−1.5 to 0 eV": 0.29, "−0.3 to 0 eV": 0.37, "0 to 0.3 eV": 0.41, "0 to 1.5 eV": 0.43}, "shares_at_the_fermi_level_percent": {"Ca 3d": 19, "Pd 4d": 14, "Zn 3d": 1, "the rest": 66}, "states_at_the_fermi_level_per_eV_per_atom_of_its_element": {"Ca 3d": 0.45, "Pd 4d": 0.16, "Zn 3d": 0.009}}, "ground_state": {"method": "r²SCAN", "program": "our DFT code", "energy_above_hull_meV_per_atom": 0, "magnetic_order": "none"}, "notes_on_the_results": {"notes": ["Within 1.5 eV of the Fermi level the density of states, per eV and atom and averaged over about 0.1 eV, is highest (0.51) at +0.45 eV. Within 1.5 eV of the Fermi level it is lowest (0.22) at −1.15 eV.", "The rest of the states lies in shells that aren't named, such as most elements' outer s, or in no orbital, as between the atoms. At the Fermi level it is so large that the named shells are a poor description. Most metals' empty p shells aren't projected on, so their neighbours' counts and shares take in part of that weight."]}, "run_times": {"this_property": ["Our DFT code, r²SCAN single point with density of states, 2 runs (6 atoms, 576 k-points, 3,136-point k-mesh for the density of states): 23 to 25 s each on 4 vCPUs (AMD EPYC).", "Of these, the runs added for the analysis of the shells (methods run: r²SCAN) used 1.7 vCPU-minutes.", "Of these, the runs added for the analysis of the Fermi level (methods run: r²SCAN) used 92 vCPU-seconds.", "A calculation may also rest on runs that weren't added for it."]}}